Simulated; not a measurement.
{"formula": "Tl2SnS3", "space_group": "C2/m", "property": "relaxed structure and ground state", "method": {"name": "vdW-DF3-opt2", "program": "VASP 6.6.1", "in_general": "The crystal is relaxed with density functional theory in VASP, a plane-wave PAW code, using vdW-DF3-opt2, a nonlocal van der Waals functional, with spin. DFT starts from a learned potential's guess (PET-MAD or PET-OMat) where that lies near the starting structure, and from the starting structure too where the guess goes far. A few collinear magnetic orders are tried wherever a moment survives, and the relaxation keeps the starting symmetry unless such an order lowers it. All this is at 0 K, for perfectly ordered crystals, without zero-point energy, spin–orbit coupling or a Hubbard U. VASP gives the energies, forces and stresses, and our own optimiser moves the atoms and the cell, with the stress corrected for the finite cutoff.", "caveats": ["Spin–orbit coupling, which is left out, may narrow or close this gap. In our tests on 202 insulators with thallium, pooled over methods from PBE and r²SCAN to hybrids and G₀W₀, it took 0.15 eV off the gap in the median, and up to 1.0."]}, "structure": {"cell": {"a": 22.928, "b": 3.876, "c": 7.373, "beta": 94.12}, "sites": [["Tl", "4i", 0.0084, 0, 0.2542], ["Tl", "4i", 0.1621, 0, 0.7914], ["Sn", "4i", 0.3489, 0, 0.7186], ["S", "4i", 0.2189, 0, 0.2845], ["S", "4i", 0.4098, 0, 0.4697], ["S", "4i", 0.4142, 0, 0.9871]], "relaxed_in": "vdW-DF3-opt2", "starting_structure": "a measured one from the Crystallography Open Database", "before_relaxation": {"space_group": "C2/m", "cell": {"a": 23.052, "b": 3.837, "c": 7.386, "beta": 94.04}, "sites": [["Tl", "4i", 0.0059, 0, 0.2525], ["Tl", "4i", 0.1636, 0, 0.7875], ["Sn", "4i", 0.3509, 0, 0.7188], ["S", "4i", 0.2141, 0, 0.288], ["S", "4i", 0.4106, 0, 0.472], ["S", "4i", 0.413, 0, 0.9884]]}}, "values": {"volume_Å3_per_atom": 27.23, "density_g_per_cm3": 6.34, "formation_energy_eV_per_atom": -0.428, "band_gap_eV": 0.7, "least_direct_gap_eV": 0.7, "magnetic_order": "none"}, "measured": ["Measured at an unlisted temperature: a = 23.052 Å, b = 3.837 Å, c = 7.386 Å and β = 94.04° (Monatshefte für Chemie 115, 1133, 1984; COD 1540278). The relaxed volume is 0.3% larger. In the measured cell, the relaxed fractional coordinates put every atom within 0.12 Å of its measured place."], "notes_on_the_results": {"notes": ["Relaxed Tl₂SnS₃: space group C2/m, 12 atoms in the primitive cell, 27.23 Å³ per atom, 6.34 g/cm³", "Neighbours: Tl1 has 8 S at 3.25 to 3.45 Å and 2 Tl at 3.67 and 3.74 Å [TlS₈ cube]. Tl2 has 6 S (2 at 3.12, 2 at 3.15 and 2 at 3.43 Å) [1 more S at 3.77 Å]. Sn has 4 S (2 at 2.39 and 2 at 2.48 Å) [SnS₄ tetrahedron, angles 103 to 113°]. S1 has 2 Sn at 2.48 Å (103° apart) and 2 Tl at 3.43 Å. S2 has 1 Sn at 2.39 Å and 6 Tl (2 at 3.12, 2 at 3.30 and 2 at 3.45 Å). S3 has 1 Sn at 2.39 Å and 6 Tl (2 at 3.15, 2 at 3.25 and 2 at 3.42 Å). The shortest Tl–Sn distance is 3.80 Å and Sn–Sn 3.88 Å.", "Formation energy: −0.428 eV per atom, from hcp Tl (space group P6_3/mmc), white Sn (space group I4_1/amd; vdW-DF3-opt2 puts this form 13 meV per atom lower than grey Sn) and orthorhombic S₈ (space group Fddd).", "Magnetism: no moments survive from a start with parallel spins.", "Band gap (vdW-DF3-opt2): 0.70 eV, direct, at Γ. Spin–orbit coupling, which is left out, may narrow or close this gap. In our tests on 202 insulators with thallium, pooled over methods from PBE and r²SCAN to hybrids and G₀W₀, it took 0.15 eV off the gap in the median, and up to 1.0."]}, "run_times": {"this_calculation": ["VASP, vdW-DF3-opt2 single point (12 atoms, 25 k-points, spin-polarised, light settings): 93 s on 16 vCPUs (AMD EPYC).", "The learned potential PET-OMat, finite-difference Hessian to precondition DFT's relaxation, 2 runs (12 atoms): 8 to 9 s each on 4 vCPUs (AMD EPYC).", "VASP, vdW-DF3-opt2 relaxation, 2 runs (12 atoms): 11 min (36 k-points, 7 steps) and 12 min (60 k-points, 3 steps) on 16 vCPUs (AMD EPYC).", "VASP, vdW-DF3-opt2 single point with band energies (12 atoms, 60 k-points, bands at 161 k-points): 7.5 min on 16 vCPUs (AMD EPYC).", "Together these used 8.7 vCPU-hours."]}}